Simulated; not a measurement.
{"formula": "TiTa4Nb3", "space_group": "Pmmm", "property": "electric field gradients and quadrupole couplings", "method": {"name": "r²SCAN", "program": "dft", "known_error": "In our tests on 74 crystals, none a known magnet or with a U, 83 quadrupole couplings lay typically 10% from the measured ones, but small ones can be far off, and in four salts with nearly degenerate d orbitals Fe's Mössbauer splittings were mostly 1.6 to 3 times too large."}, "notes": ["Spin–orbit coupling is left out, which can move the gradients at and beside Ta. In our tests it moved some heavy elements' by next to nothing, and Bi's in Bi₂Se₃ by over half.", "The gradients are those of the magnetic state, whose order, uneven filling of the orbitals or slight distortion can give a site a gradient or an asymmetry that the structure's symmetry forbids. An NQR line leaves out the hyperfine field of that order, which would split it."], "caution": "Some of these results are doubtful; see the notes after them.", "values": {"sites": null}, "structure": {"cell": {"a": 3.305, "b": 4.658, "c": 9.301}, "sites": [["Ti", "1a", 0, 0, 0], ["Ta", "1f", 0.5, 0.5, 0], ["Ta", "1h", 0.5, 0.5, 0.5], ["Ta", "2s", 0.5, 0, 0.2526], ["Nb", "1c", 0, 0, 0.5], ["Nb", "2r", 0, 0.5, 0.2452]], "relaxed_in": "r²SCAN", "starting_structure": "a calculated one from the Alexandria database"}, "ground_state": {"method": "r²SCAN", "program": "dft", "energy_above_hull_meV_per_atom": 31, "magnetic_order": "antiferromagnetic", "kind_of_order_is_decided_in_this_method": false}, "notes_on_the_results": {"notes": ["The gradients are for atoms at rest. Vzz is the tensor's principal value of largest size, in 10²¹ V/m², and η its asymmetry. C_Q is the size of eQVzz/h, for ⁹³Nb, which has spin 9/2 and Q = −320 mb (Stone, IAEA, INDC(NDS)-0833, 2021). A site's number counts its element's sites in the structure's order. None is given as a value, since a gradient at Nb didn't settle.", "At Nb1, Vzz = −0.88 along c and η = 0.86, so ⁹³Nb has C_Q = 6.81 MHz and its highest NQR line at 1.06 MHz. A coarser mesh of k-points changes it by 10%.", "The gradient at Nb2 didn't settle, since its Vzz of about −0.93 changes by 0.32 on a coarser mesh of k-points.", "By Löwdin's projections, Nb1's d orbitals hold 4.47 electrons, and dxy + dx²−y² − (dxz + dyz)/2 − dz² is −0.02, with z along the axis of Vzz. These counts move charge from anions to cations, so they compare only between sites with like neighbours, and to about 0.03 electron. A positive imbalance makes Vzz more positive, but uneven p orbitals, which aren't counted, often outweigh it.", "Vzz at other sites: Ti −0.57, Ta1 +4.40, Ta2 −3.67, Ta3 −4.01.", "At another element's site that isn't called unsure, a coarser mesh of k-points may change the gradient by up to a quarter, or by 0.04 × 10²¹ V/m² where it is small.", "The remaining notes are on the crystal's structure and ground state.", "The magnetic order is undecided, since the lowest states are too close to rank with confidence. Only some starts reach its moments, and DFT often gives such a metal moments that the real one lacks, so this one's may not be real."]}, "run_times": {"this_property": ["r²SCAN single point with electric field gradients, 2 runs (16 atoms, spin-polarised): 45 s (320 k-points) and 79 s (630 k-points) on 16 vCPUs (AMD EPYC).", "r²SCAN single point (16 atoms, 320 k-points, spin-polarised): 60 s on 16 vCPUs (AMD EPYC).", "Together these used 49 vCPU-minutes."]}}